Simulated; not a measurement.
{"formula": "Ba3SrRu2O9", "space_group": "P-3m1", "property": "relaxed structure and formation energy", "method": {"name": "r²SCAN", "program": "dft", "known_error": "On oxides and halides in our tests, it missed measured formation enthalpies by 0.07 eV per atom and volumes by 1% on average. Its competing phases and elements may have used any of our builds. Put on one zero, their energies agreed within 0.13 meV per atom in nine of ten, but about one magnetic run in fifty ended in another state."}, "notes": ["The hull is built from a list of measured and predicted phases of these elements, in the same method. Most of those were relaxed by a learned potential and then loosely by DFT, which in a few left the potential's cell as it was.", "In our tests the cohesive energies of 22 transition metals missed by 0.4 eV per atom on average, and a compound carries its elements' errors in proportion.", "A label such as Ba1 counts that element's sites, in the structure's order.", "The formation energy is relative to bcc Ba, fcc Sr (ferromagnetic in r²SCAN, unlike the real metal; the moments lower that metal by about 8 meV per Sr atom), hcp Ru and O₂ molecules.", "The calculation leaves out spin–orbit coupling, which is strong on Ru, and can change or remove the moments, and with them the order and any gap.", "r²SCAN can choose the wrong magnetic order, or give one to a crystal that really has none."], "caution": "Some of these results are doubtful; see the notes after them.", "structure": {"cell": {"a": 5.868, "c": 7.411}, "sites": [["Ba", "1a", 0, 0, 0], ["Ba", "2d", "1/3", "2/3", 0.3112], ["Sr", "1b", 0, 0, 0.5], ["Ru", "2d", "1/3", "2/3", 0.8428], ["O", "3e", 0.5, 0, 0], ["O", "6i", 0.1813, 0.8187, 0.6985]], "relaxed_in": "r²SCAN", "before_relaxation": {"source": "a calculated one from the Alexandria database", "space_group": "P-3m1", "cell": {"a": 5.941, "c": 7.609}, "sites": [["Ba", "1a", 0, 0, 0], ["Ba", "2d", "1/3", "2/3", 0.297], ["Sr", "1b", 0, 0, 0.5], ["Ru", "2d", "1/3", "2/3", 0.8391], ["O", "3e", 0.5, 0, 0], ["O", "6i", 0.1795, 0.8205, 0.7005]]}}, "values": {"formation_energy_eV_per_atom": -2.315, "energy_above_hull_meV_per_atom": 0, "cohesive_energy_eV_per_atom": 5.39, "band_gap_eV": 1.28, "gap_is_direct": false, "least_direct_gap_eV": 1.34, "density_g_per_cm3": 6.35, "volume_Å3_per_atom": 14.73, "magnetic_order": "antiferromagnetic", "kind_of_order_is_decided_in_this_method": true, "net_moment_μB_per_formula_unit": 0.0, "dimensions_of_bonding": 3, "is_polar": false, "nearest_neighbours_Å": {"Ru–O": 1.88, "Sr–O": 2.36, "Ba–O": 2.86}, "neighbours": {"Ba1": "12 O (6 at 2.90 and 6 at 2.93 Å) [BaO₁₂ cuboctahedron]", "Ba2": "12 O (3 at 2.86, 6 at 2.94 and 3 at 3.26 Å) [BaO₁₂ cuboctahedron]", "Sr": "6 O at 2.36 Å [SrO₆ octahedron, angles 85 to 95°]", "Ru": "6 O (3 at 1.88 and 3 at 2.06 Å) [RuO₆ octahedron]", "O1": "2 Ru at 2.06 Å (180° apart) and 4 Ba (2 at 2.86 and 2 at 2.93 Å)", "O2": "1 Ru at 1.88 Å, 1 Sr at 2.36 Å and 4 Ba (1 at 2.90, 2 at 2.94 and 1 at 3.26 Å)"}, "shortest_distances_of_other_pairs_Å": {"Ba–Ru": 3.47, "Ba–Sr": 3.67}, "lowest_mixture_of_other_formulas": [{"formula": "Ba4SrRu3O12", "space_group": "P6_3mc", "share_of_atoms": 0.444, "formation_energy_eV_per_atom": -2.245, "structure_is_by_analogy": true}, {"formula": "Ba5Ru2O9(O2)", "space_group": "C2/c", "share_of_atoms": 0.2, "formation_energy_eV_per_atom": -2.271, "structure_is_from": "the Materials Project"}, {"formula": "Ba5Ru2O10", "space_group": "C222_1", "share_of_atoms": 0.189, "formation_energy_eV_per_atom": -2.357, "structure_is_by_analogy": true}, {"formula": "Sr4Ru2O9", "space_group": "P321", "share_of_atoms": 0.167, "formation_energy_eV_per_atom": -2.319, "structure_is_from": "the Materials Project"}], "energy_above_that_mixture_meV_per_atom": -32}, "notes_on_the_results": {"notes": ["DFT reaches this structure both by itself and after a learned potential has taken the relaxation's first steps. No distortion of lower symmetry was looked for, except any that an order of spins or orbitals brings, so the crystal may be unstable against one.", "Through its 12 O, Ba1 shares faces with 6 Ba, 2 Sr and 6 Ru, and corners with 12 Ba. Through its 12 O, Ba2 shares faces with 6 Ba, 3 Sr and 5 Ru, and corners with 12 Ba. Through its 6 O, Sr shares faces with 8 Ba, and corners with 6 Ru. Through its 6 O, Ru shares faces with 8 Ba, and corners with 3 Sr and 3 Ru (Ru–O–Ru 180°).", "The Ba₅Ru₂O₁₀ in the mixture lies 10 meV per atom below a measured form, which is in space group P6_3/mmc (COD 4030644).", "Another structure of this formula, one from the Materials Project in space group C2/c, lies 3 meV per atom below the crystal, which counts as a tie, and its volume is about 6% larger.", "The band gap is indirect, from L to M. The least direct gap lies at M.", "Without a U, the gap in r²SCAN of a compound with moments on an open d shell can be several times too narrow."]}, "run_times": {"relaxation_and_ground_state": ["The learned potential PET-MAD, first guess at the structure, which DFT may not use (15 atoms): 17 s on 4 vCPUs (AMD EPYC).", "r²SCAN single point, 6 runs (15 atoms): from 8 s (100 k-points, light settings) to 18 s (144 k-points, spin-polarised, light settings) on 4 vCPUs (AMD EPYC), summing to 86 s.", "r²SCAN single point, 10 runs (spin-polarised): from 7 s (30 atoms, 50 k-points, light settings) to 17 s (30 atoms, 72 k-points, light settings) on 16 vCPUs (AMD EPYC), summing to 2.1 min.", "r²SCAN relaxation, 4 runs (spin-polarised): from 11 s (15 atoms, 48 k-points, 6 steps) to 16 s (30 atoms, 36 k-points, 6 steps) on 16 vCPUs (AMD EPYC), summing to 54 s.", "r²SCAN single point with band energies, 2 runs (15 atoms, 240 k-points, spin-polarised): 17 s (bands at 13 k-points) and 19 s (bands at 39 k-points) on 16 vCPUs (AMD EPYC).", "Together these used 64 vCPU-minutes."]}}